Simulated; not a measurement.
{"formula": "SrS", "space_group": "Fm-3m", "property": "the optical frequencies, with the atoms that move in each", "method": {"name": "lattice dynamics at Γ, starting from the crystal as relaxed in PBE+D3", "program": "our DFT code", "run_in": "PBE+D3", "as_run": ["Our DFT code calculated the vibrations at Γ by perturbation theory in PBE+D3, for the relaxed crystal."], "in_general": "The harmonic frequencies at the zone centre of the primitive cell are calculated in the ground state's own method and magnetic order, for a metal or an insulator. They leave out the longitudinal shift, anharmonicity and the rest of the zone, so they can't show that a crystal is stable. Against 15 or more crystals' measurements, r²SCAN's and HSE06's highest frequency was typically 2 or 3% off, more if soft. Our DFT code gives the force constants, or VASP the forces on displaced atoms, from which our own scripts take them. The scripts impose the crystal's symmetry and the acoustic sum rule, and find the modes."}, "notes": ["Our DFT code calculated the vibrations at Γ by perturbation theory in PBE+D3, for the relaxed crystal."], "values": {"lowest_optical_vibration_at_Γ_in_cm⁻¹": 187, "highest_vibration_at_Γ_without_the_longitudinal_shift_in_cm⁻¹": 187}, "structure": {"cell": {"a": 5.984}, "sites": [["Sr", "4a", 0, 0, 0], ["S", "4b", 0.5, 0.5, 0.5]], "relaxed_in": "PBE+D3", "starting_structure": "a measured one from the Crystallography Open Database"}, "notes_on_the_results": {"notes": ["Optical vibrations at Γ in cm⁻¹: 187 (×3). Its kinetic energy is 73% S and 27% Sr. In a polar crystal these are the transverse frequencies.", "Each element's frequency in cm⁻¹, if one of its atoms moved in every primitive cell, all in step, with the other atoms held, as a root mean square over sites and directions: Sr 97 and S 160. The root mean square of all the frequencies at Γ, with the three acoustic ones as zero, is 132 cm⁻¹."]}, "run_times": {"this_calculation": ["Our DFT code, PBE+D3 DFPT Γ-point phonons with their ground state (2 atoms, 7×7×7 k-mesh): 2 s on 4 vCPUs (AMD EPYC)."]}}